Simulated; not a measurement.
{"formula": "MnIn2Se2S2", "space_group": "R3m", "property": "band gap", "method": {"name": "HSE06, without phonons or spin–orbit coupling", "program": "dft", "known_error": "In our tests on eight chalcogenides of divalent manganese, HSE06 missed the measured gap by 0.3 eV on average, and was about 1 eV too narrow in the one oxide."}, "notes": ["Whether the gap is direct is judged in the zone of the magnetic cell, which is twice as large as the crystal's primitive cell and folds its bands.", "HSE06 can hold up moments and open a false gap in a compound that is really a metal, as many with one d electron or a mixed valence are.", "HSE06 with spin–orbit coupling isn't set up here for magnets.", "Spin–orbit coupling, which is left out, may change this gap.", "The remaining notes are on the crystal's structure and ground state.", "r²SCAN+rVV10 can give a metal moments that are too large, or that the real one lacks, and can choose the wrong order."], "caution": "The crystal's structure or ground state is in some doubt; see the notes after the results.", "values": {"band_gap_eV": 0.52, "gap_type": "indirect", "least_direct_gap_eV": 0.59, "band_gap_with_spin_orbit_eV": null}, "structure": {"cell": {"a": 4.026, "c": 36.718}, "sites": [["Mn", "3a", 0, 0, 0], ["In", "3a", 0, 0, 0.2229], ["In", "3a", 0, 0, 0.4427], ["Se", "3a", 0, 0, 0.5129], ["Se", "3a", 0, 0, 0.9268], ["S", "3a", 0, 0, 0.0844], ["S", "3a", 0, 0, 0.3452]], "relaxed_in": "r²SCAN+rVV10", "starting_structure": "a calculated one from the Alexandria database"}, "ground_state": {"method": "r²SCAN+rVV10", "program": "dft", "energy_above_hull_meV_per_atom": 80, "band_gap_eV": 0.0, "magnetic_order": "antiferromagnetic"}, "notes_on_the_results": {"notes": ["The structure was relaxed as a metal's, since r²SCAN+rVV10 leaves it no gap.", "The remaining notes are on the crystal's structure and ground state.", "A non-collinear magnetic order, of which none was calculated, is likely to be lower.", "In its magnetic order, a distortion strains the crystal by up to 0.4% and shifts atoms by up to 0.02 Å, which is averaged out in the structure that is given.", "The ground state's bands, in r²SCAN+rVV10, touch or overlap only slightly, and that functional can close a real gap."]}, "run_times": {"this_property": ["HSE06 single point with band energies, 2 runs (14 atoms, 48 k-points, bands at 5 k-points, spin-polarised): 2.1 to 2.7 min each on 16 vCPUs (AMD EPYC).", "HSE06 single point with band energies (14 atoms, 48 k-points, bands at 5 k-points, spin-polarised): 96 s on 32 vCPUs (AMD EPYC).", "PBEsol+U single point, 2 runs (14 atoms, 8 k-points, spin-polarised): 8 to 13 s each on 4 vCPUs (AMD EPYC).", "PBEsol+U search for the lowest filling of the orbitals (14 atoms, 8 k-points, spin-polarised, light settings): 7 s on 4 vCPUs (AMD EPYC).", "Together these used 2.1 vCPU-hours."]}}